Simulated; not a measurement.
{"formula": "MgCrTi(PO4)3", "space_group": "R3c", "property": "relaxed structure and formation energy", "method": {"name": "r²SCAN+U (U = 1 eV on Cr and 1.4 eV on Ti)", "program": "dft", "known_error": "On oxides and halides with a U in our tests, it missed measured formation enthalpies by 0.03 eV per atom and volumes by 1% on average. Its competing phases and elements may have used any of our builds. Put on one zero, their energies agreed within 0.13 meV per atom in nine of ten, but about one magnetic run in fifty ended in another state."}, "notes": ["A learned potential took the relaxation's first steps, and DFT finished it. No distortion of lower symmetry was looked for, except any that an order of spins or orbitals brings, so the crystal may be unstable against one.", "The hull is built from a list of measured and predicted phases of these elements, in the same method. Most of those were relaxed by a learned potential and then loosely by DFT, which in a few left the potential's cell as it was.", "The energies of the metals with a U, and of O₂, F₂ and Cl₂, each have a shift that is fitted to measured formation enthalpies.", "A label such as O1 counts that element's sites, in the structure's order.", "The formation energy is relative to hcp Mg, Cr's fitted energy, Ti's fitted energy, black P (measured enthalpies usually start from red P or else from white P, which lies higher) and O₂'s fitted energy.", "Our list of phases has no other structure of this formula, so none was compared.", "The relaxed crystal is itself among the listed phases, one from the Materials Project.", "In our tests on oxides, the gap in r²SCAN with a U missed measured ones by 0.5 eV on average, and was about as often too wide as too narrow.", "r²SCAN+U can choose the wrong magnetic order, or give one to a crystal that really has none."], "caution": "Some of these results are doubtful; see the notes after them.", "structure": {"cell": {"a": 8.514, "c": 20.47}, "sites": [["Mg", "6a", 0, 0, 0.0003], ["Cr", "6a", 0, 0, 0.1398], ["Ti", "6a", 0, 0, 0.3549], ["P", "18b", 0.0002, 0.294, 0.2477], ["O", "18b", 0.0056, 0.1928, 0.3095], ["O", "18b", 0.0202, 0.1832, 0.924], ["O", "18b", 0.142, 0.4681, 0.8538], ["O", "18b", 0.1667, 0.4849, 0.2411]], "relaxed_in": "r²SCAN+U (U = 1 eV on Cr and 1.4 eV on Ti)", "before_relaxation": {"source": "a calculated one from the Materials Project", "space_group": "R3c", "cell": {"a": 8.597, "c": 20.827}, "sites": [["Mg", "6a", 0, 0, 0], ["Cr", "6a", 0, 0, 0.1407], ["Ti", "6a", 0, 0, 0.3542], ["P", "18b", 0.0003, 0.2942, 0.2477], ["O", "18b", 0.0029, 0.1903, 0.3089], ["O", "18b", 0.021, 0.1835, 0.9231], ["O", "18b", 0.1381, 0.4687, 0.8542], ["O", "18b", 0.1674, 0.4847, 0.2421]]}}, "values": {"formation_energy_eV_per_atom": -2.744, "energy_above_hull_meV_per_atom": 4, "band_gap_eV": 2.48, "gap_is_direct": false, "least_direct_gap_eV": 2.5, "density_g_per_cm3": 3.17, "volume_Å3_per_atom": 11.9, "magnetic_order": "ferromagnetic", "kind_of_order_is_decided_in_this_method": false, "net_moment_μB_per_formula_unit": 3.0, "dimensions_of_bonding": 3, "is_polar": true, "nearest_neighbours_Å": {"P–O": 1.5, "Ti–O": 1.87, "Cr–O": 1.92, "Mg–O": 2.13}, "neighbours": {"Mg": "6 O (3 at 2.13 and 3 at 2.15 Å)", "Cr": "6 O (3 at 1.92 and 3 at 2.00 Å) [CrO₆ octahedron, angles 80 to 97°]", "Ti": "6 O (3 at 1.87 and 3 at 2.05 Å) [TiO₆ octahedron, angles 78 to 97°]", "P": "4 O (1 at 1.50, 2 at 1.54 and 1 at 1.55 Å)", "O1": "1 P at 1.54 Å and 1 Ti at 1.87 Å (P–O–Ti 155°)", "O2": "1 P at 1.55 Å, 1 Ti at 2.05 Å and 1 Mg at 2.15 Å", "O3": "1 P at 1.50 Å and 1 Cr at 1.92 Å (P–O–Cr 154°)", "O4": "1 P at 1.54 Å, 1 Cr at 2.00 Å and 1 Mg at 2.13 Å"}, "shortest_distances_of_other_pairs_Å": {"Mg–Cr": 2.86, "Mg–Ti": 2.97}, "lowest_mixture_of_other_formulas": [{"formula": "Mg3Cr4(PO4)6", "space_group": "P-1", "share_of_atoms": 0.514, "formation_energy_eV_per_atom": -2.644, "structure_is_from": "OQMD"}, {"formula": "MgTi4(PO4)6", "space_group": "R-3", "share_of_atoms": 0.486, "formation_energy_eV_per_atom": -2.857, "structure_is_from": "the Materials Project"}], "energy_above_that_mixture_meV_per_atom": 4}, "notes_on_the_results": {"notes": ["The lowest orders that were compared lie within 1 meV per magnetic atom of each other, so in this method the crystal would order only below about 10 K, if at all, unless other pairs of spins couple more strongly.", "Through its 6 O, Mg shares faces with 1 Cr and 1 Ti, and corners with 6 P. Through its 6 O, Cr shares a face with 1 Mg, and corners with 6 P. Through its 6 O, Ti shares a face with 1 Mg, and corners with 6 P. Through its 4 O, P shares corners with 2 Mg, 2 Cr and 2 Ti.", "The magnetic order is undecided, since the lowest states are too close to rank with confidence.", "Occupations of the d shells' natural orbitals, out of 1 for each spin, with U = 1 eV on Cr and 1.4 eV on Ti: Cr, majority 0.98, 0.97 × 2, 0.27 × 2 and minority 0.22 × 2, 0.09 × 2, 0.08; Ti, 0.27 × 2, 0.18 × 2, 0.15 in both spins.", "The band gap runs from the top of the valence bands at the zone-boundary point k = (0, 0.5, 1) in the majority spin to the bottom of the conduction bands at Γ in the other. The least direct gap within one spin lies at the zone-boundary point k = (0, 0.5, 1). Here k is in the reciprocal axes of the conventional cell."]}, "run_times": {"relaxation_and_ground_state": ["The learned potential PET-OMat, first guess at the structure, which DFT may not use (36 atoms): 10 s on 4 vCPUs (AMD EPYC).", "r²SCAN+U single point, 6 runs (spin-polarised): from 29 s (36 atoms, 3×3×3 k-mesh, light settings) to 5.7 min (72 atoms, 16 k-points, light settings) on 4 vCPUs, summing to 13 min.", "r²SCAN+U single point, 3 runs (spin-polarised, light settings): from 11 s (36 atoms, 3×3×3 k-mesh) to 43 s (72 atoms, 16 k-points) on 16 vCPUs (AMD EPYC), summing to 91 s.", "r²SCAN+U single point, 2 runs (72 atoms, 64 k-points, spin-polarised): 7 to 8 s each on one H100 GPU.", "r²SCAN+U relaxation (36 atoms, 3×3×3 k-mesh, spin-polarised, 6 steps): 67 s on 4 vCPUs (Intel Xeon 6975P-C).", "r²SCAN+U single point (36 atoms, 3×3×3 k-mesh, light settings): 32 s on 4 vCPUs (AMD EPYC).", "r²SCAN+U single point with band energies (36 atoms, 128 k-points, bands at 35 k-points, spin-polarised): 2.8 min on 4 vCPUs (Intel Xeon Platinum 8488C).", "r²SCAN+U single point with band energies (36 atoms, 128 k-points, bands at 20 k-points, spin-polarised): 4 s on one H100 GPU.", "Together these used 94 vCPU-minutes and 20 s of an H100."]}}